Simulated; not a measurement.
{"formula": "Zr2O(PO4)2", "space_group": "C2/m", "property": "refractive index and optical absorption", "method": {"name": "r²SCAN by independent particles, moved to HSE06's gap, without excitons, local fields, phonons or spin–orbit coupling", "program": "dft", "known_error": "In our tests on 54 crystals with direct gaps over 1.2 eV, it missed the refractive index measured below the gap by 3% on average, while Abbe numbers were about a quarter too high, and absorption near the edge was often only half the measured."}, "notes": ["The onsets share the error of HSE06's gap. In our tests on 19 crystals other than halides to which it gave over 6 eV, HSE06 missed the measured gap, mostly an edge of absorption, by 0.65 eV on average, and was usually too narrow.", "Coordinates of k are in the reciprocal axes of the conventional cell.", "The remaining notes are on the crystal's structure and ground state.", "The gap in r²SCAN is typically 20 to 30% too narrow, by our tests."], "structure": {"cell": {"a": 13.786, "b": 6.624, "c": 10.148, "beta": 131.63}, "sites": [["Zr", "4i", 0.0569, 0, 0.4021], ["Zr", "4i", 0.3157, 0, 0.8643], ["P", "4i", 0.1702, 0, 0.0422], ["P", "4i", 0.4072, 0, 0.6648], ["O", "4i", 0.0341, 0, 0.8576], ["O", "4i", 0.1138, 0, 0.656], ["O", "4i", 0.2673, 0, 0.5972], ["O", "4i", 0.2727, 0, 0.0243], ["O", "4i", 0.4842, 0, 0.8661], ["O", "8j", 0.0701, 0.3116, 0.3953], ["O", "8j", 0.1851, 0.1892, 0.1409]], "relaxed_in": "r²SCAN", "starting_structure": "a calculated one from the Materials Project"}, "values": {"refractive_index_at_long_wavelengths": 1.76, "electronic_permittivity": 3.09, "refractive_index_at_589_nm": 1.78, "refractive_index_at_589_nm_by_polarisation": {"at 61° from a": 1.77, "at 19° from c": 1.78, "along b": 1.79}, "birefringence_at_long_wavelengths": 0.014, "birefringence_at_589_nm": 0.016, "abbe_number": 47, "onset_of_direct_absorption_at_1_per_μm_eV": 6.32, "onset_above_band_gap_eV": 0.28, "onset_of_direct_absorption_at_10_per_μm_eV": 6.45, "direct_absorption_at_589_nm_per_μm": 0, "efficiency_of_an_ideal_solar_cell_0.5_μm_thick_by_direct_absorption_percent": 0.0}, "ground_state": {"method": "r²SCAN", "program": "dft", "energy_above_hull_meV_per_atom": 0, "magnetic_order": "none"}, "notes_on_the_results": {"notes": ["Every transition is moved up by 1.17 eV, which makes the least direct gap 6.23 eV, as in HSE06. The band gap in HSE06 is 6.05 eV, and without phonons nothing is absorbed between the two.", "The transition across r²SCAN's least direct gap, at a point near k = (1, 0.28, −0.5), is weak: its Kane energy 2|p|²/m is 0.05 eV, as a mean over polarisations. The first transition at that point whose mean Kane energy is 1 eV or more lies 0.50 eV higher.", "Some polarisation reaches 1 per μm at 6.25 eV, and at 6.34 eV all of them do, a spread of 0.10 eV. The first polarisation lies at 59° from a and the last at 19° from c, 88° apart.", "Up to 13 eV, the mean ε₂, smoothed, has peaks of 3.5 at 7.1 eV, 2.9 at 10.7 eV and 3.4 at 11.7 eV."]}, "run_times": {"this_property": ["HSE06 single point with band energies (26 atoms, 18 k-points, bands at 3 k-points): 23 s on 16 vCPUs (AMD EPYC).", "r²SCAN single point with independent-particle optics, 2 runs (26 atoms, 48 k-points): 21 s (1 k-point for the optics, 68 empty bands) and 26 min (96 empty bands) on 4 vCPUs (AMD EPYC).", "Together these used 1.9 vCPU-hours."]}}